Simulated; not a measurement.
{"formula": "ScFe6Al6", "space_group": "Immm", "property": "magnetic ground state among collinear orders", "method": {"name": "r²SCAN", "program": "dft", "known_error": "On metals of V to Ni other than oxides and halides in our tests, it told rightly whether a magnet has a net moment or is an antiferromagnet in 82 of 96, made strong magnets' net moments 14% too large on average, and gave moments to 13 of 22 that have no magnetic order. Its competing phases and elements may have used any of our builds. Put on one zero, their energies agreed within 0.13 meV per atom in nine of ten, but about one magnetic run in fifty ended in another state."}, "notes": ["The moments are spins alone, and a site's is that within a sphere whose radius is about 0.4 of its atom's shortest bond.", "A label such as Fe1 counts that element's sites, in the structure's order.", "The polarisation is averaged over about 0.1 eV.", "Moments that are too large can reverse the polarisation's sign, as they do in iron.", "In our tests r²SCAN made most magnetic metals' net moments too large, a few by over half. A weak moment can be several times too large, and even a large one may not be real."], "caution": "Some of these results are doubtful; see the notes after them.", "structure": {"cell": {"a": 4.931, "b": 8.484, "c": 8.528}, "sites": [["Sc", "2a", 0, 0, 0], ["Fe", "4h", 0, 0.2596, 0.5], ["Fe", "8k", 0.25, 0.25, 0.25], ["Al", "4g", 0, 0.3333, 0], ["Al", "4i", 0, 0, 0.3437], ["Al", "4j", 0.5, 0, 0.1854]], "relaxed_in": "r²SCAN", "starting_structure": "a calculated one from the Materials Project"}, "values": {"magnetic_order": "ferromagnetic", "kind_of_order_is_decided_in_this_method": true, "net_moment_μB_per_formula_unit": 11.67, "magnetisation_T": 0.76, "site_moments_μB": {"Sc": -0.26, "Fe1": 2.22, "Fe2": 2.17, "Al1": -0.06, "Al2": -0.08, "Al3": -0.08}, "spin_polarisation_at_fermi_level_percent": 1, "list_of_orders": [{"order": "parallel spins", "energy_meV_per_magnetic_atom": 0}, {"order": "spins opposed in none of the Fe1–Fe2 pairs at 2.46 Å and half of the Fe1–Fe1 pairs at 4.08 Å", "energy_meV_per_magnetic_atom": 5.0}, {"order": "spins opposed in none of the Fe1–Fe2 pairs at 2.46 Å and all of the Fe1–Fe1 pairs at 4.08 Å", "energy_meV_per_magnetic_atom": 30}, {"order": "spins opposed in all of the Fe1–Fe2 pairs at 2.46 Å and all of the Fe1–Fe1 pairs at 4.08 Å", "energy_meV_per_magnetic_atom": 279}]}, "ground_state": {"method": "r²SCAN", "program": "dft", "energy_above_hull_meV_per_atom": 0}, "notes_on_the_results": {"notes": ["By their coarse meshes of k-points, the list's energies can be several meV off.", "The opposed moments on Sc are too small to count in the order's name, and over 0.5 μB they would make it ferrimagnetic.", "This is the lowest state found from 18 collinear starts. The list's distances and energies, per Fe, are from rougher runs with fewer k-points, on the structure relaxed from parallel spins. With the two compared states relaxed and with the full k-points, the best other state lies 5.2 meV per Fe higher. The best other state turns over less often than the simplest orders do, as with two layers up and two down, or unevenly, as with one spin in four. Against parallel spins, the lowest of the simplest lies at +30 meV per Fe with the full k-points. The list leaves out further states, from +120 up."]}}